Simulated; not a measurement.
{"material": "amorphous Al₀.₈Sc₀.₂O₁.₀₉N₀.₂₇ on GaN", "family": "amorphous insulators on GaN and silicon carbide", "design": {"channel": "GaN", "host": "Al", "guest": "Sc", "share": 0.2, "nitrogen": 0.2}, "what": "one periodic stack of amorphous Al₀.₈Sc₀.₂O₁.₀₉N₀.₂₇ and GaN(0001), with two interfaces", "formula": "Al44Ga120Sc11H18N137O66", "method": "Quenched from the melt with the learned potential PET-MAD, and partly relaxed in r²SCAN with the channel's inner planes held. The barriers use this stack's line-up, HSE06 edges for the channel, and dielectric-dependent PBE0 edges for the vibrating glass. The channel is two mirrored halves, whose backs are capped with hydrogen and face each other across a gap.", "check_against_measurements": {"summary": "Barriers for holes were compared with 18 photoemission values from three groups, mostly of simple oxides on GaN. A change of insulator within one group's values was 0.63 eV off, against 1.03 eV for predicting no change, but among the metal oxides alone it was hardly better than predicting no change. Barriers for electrons failed the same check (1.6 eV off, no better than no change), and oxynitrides, the interface's own dipole and the other properties are unchecked.", "properties": {"barrier for holes": {"bar": "missed, with an error in a change of 0.63 eV, where 0.5 was allowed and predicting no change gives 1.03", "least_change_taken_as_resolved": "0.65 eV"}}, "failed": {"barrier for electrons": "an error in a change of 1.63 eV, against a bar of 0.50 and 1.60 for predicting no change"}}, "known_limit": "Against 12 measured cases on GaN and SiC, ten of this method's conduction edges were within about 0.8 eV, as often high as low. MgO's was about 3 eV too low, and that of an oxide of Al and Ti 1.5 eV too high. So a change in the barrier for electrons between insulators was no better than predicting none.", "caveats": ["By our own rule, a cell is partly crystallised if its cations' strongest Bragg peak is over half a perfect crystal's. Glassy ones have 0.15 to 0.4 of it, and some lie between.", "The hybrid's gaps of these glasses can miss those of real films by about 2 eV either way. Silica's is 9.9 eV against a measured 8.9 (Afanas'ev and Stesmans, 2000), and MgO's barriers on GaN are 2.3 eV for holes and 0.1 for electrons, against a measured 1.2 and 2.8 (Supardan and colleagues, 2019)."], "against_photoemission": "This very pair wasn't compared. In the check's Al₂O₃ on GaN, the insulator's conduction edge over the channel's valence edge is 0.13 eV above the median of 3 series of measurements (whose values span 0.8 eV), and the barrier for holes is within 0.1 eV of the median of 2 series of measurements (whose values span 0.8 eV). Nitrogen moves the valence edge, and this design may miss by another amount.", "quench_ps": 13.8, "partly_crystallised": false, "strongest_bragg_peak_of_the_cations": 0.3, "barriers_ev": {"electrons": 1.986, "holes": 0.523}, "r2scan_gap_at_one_k_point_ev": 1.283, "largest_force_left_ev_angstrom": 0.07, "structure_from_learned_potential": {"lattice_angstrom": [[9.567, 5.524, 0.0], [-9.567, 5.524, 0.0], [0.0, 0.0, 45.811]], "sites_fractional": [["Ga", 0.0038, 0.4965, 0.6112], ["Ga", 0.17, 0.8259, 0.6111], ["Ga", 0.0089, 0.0021, 0.6125], ["Ga", 0.1722, 0.3293, 0.6118], ["Ga", 0.3396, 0.6677, 0.6115], ["Ga", 0.3387, 0.1608, 0.6106], ["Ga", 0.5075, 0.4979, 0.6153], ["Ga", 0.6619, 0.8316, 0.6151], ["Ga", 0.5036, 0.9985, 0.6118], ["Ga", 0.6769, 0.336, 0.6173], ["Ga", 0.841, 0.671, 0.6099], ["Ga", 0.8327, 0.1598, 0.6097], ["N", 0.1713, 0.6612, 0.597], ["N", 0.3356, 0.9947, 0.5971], ["N", 0.1737, 0.1669, 0.5976], ["N", 0.3398, 0.4978, 0.6003], ["N", 0.5037, 0.8325, 0.5976], ["N", 0.5079, 0.3327, 0.6007], ["N", 0.6684, 0.6671, 0.5995], ["N", 0.8347, 0.9915, 0.5992], ["N", 0.6696, 0.169, 0.5989], ["N", 0.8375, 0.5012, 0.5987], ["N", 0.0075, 0.8358, 0.5972], ["N", 0.0037, 0.327, 0.5978], ["Ga", 0.1672, 0.6662, 0.5551], ["Ga", 0.3335, 0.999, 0.5552], ["Ga", 0.1673, 0.1665, 0.5553], ["Ga", 0.3346, 0.4996, 0.5564], ["Ga", 0.5009, 0.8335, 0.5555], ["Ga", 0.5023, 0.3342, 0.557], ["Ga", 0.6662, 0.6671, 0.5565], ["Ga", 0.8331, 0.9976, 0.5561], ["Ga", 0.6664, 0.1678, 0.5561], ["Ga", 0.8331, 0.4992, 0.5561], ["Ga", 0.0014, 0.8341, 0.5552], ["Ga", 0.0008, 0.3327, 0.5554], ["N", 0.0, 0.5, 0.5418], ["N", 0.1667, 0.8333, 0.5418], ["N", 0.0, 0.0, 0.5418], ["N", 0.1667, 0.3333, 0.5418], ["N", 0.3333, 0.6667, 0.5418], ["N", 0.3333, 0.1667, 0.5418], ["N", 0.5, 0.5, 0.5418], ["N", 0.6667, 0.8333, 0.5418], ["N", 0.5, 0.0, 0.5418], ["N", 0.6667, 0.3333, 0.5418], ["N", 0.8333, 0.6667, 0.5418], ["N", 0.8333, 0.1667, 0.5418], ["Ga", 0.0, 0.5, 0.4991], ["Ga", 0.1667, 0.8333, 0.4991], ["Ga", 0.0, 0.0, 0.4991], ["Ga", 0.1667, 0.3333, 0.4991], ["Ga", 0.3333, 0.6667, 0.4991], ["Ga", 0.3333, 0.1667, 0.4991], ["Ga", 0.5, 0.5, 0.4991], ["Ga", 0.6667, 0.8333, 0.4991], ["Ga", 0.5, 0.0, 0.4991], ["Ga", 0.6667, 0.3333, 0.4991], ["Ga", 0.8333, 0.6667, 0.4991], ["Ga", 0.8333, 0.1667, 0.4991], ["N", 0.1667, 0.6667, 0.4851], ["N", 0.3333, 1.0, 0.4851], ["N", 0.1667, 0.1667, 0.4851], ["N", 0.3333, 0.5, 0.4851], ["N", 0.5, 0.8333, 0.4851], ["N", 0.5, 0.3333, 0.4851], ["N", 0.6667, 0.6667, 0.4851], ["N", 0.8333, 1.0, 0.4851], ["N", 0.6667, 0.1667, 0.4851], ["N", 0.8333, 0.5, 0.4851], ["N", 0.0, 0.8333, 0.4851], ["N", 1.0, 0.3333, 0.4851], ["Ga", 0.1667, 0.6667, 0.4424], ["Ga", 0.3333, 1.0, 0.4424], ["Ga", 0.1667, 0.1667, 0.4424], ["Ga", 0.3333, 0.5, 0.4424], ["Ga", 0.5, 0.8333, 0.4424], ["Ga", 0.5, 0.3333, 0.4424], ["Ga", 0.6667, 0.6667, 0.4424], ["Ga", 0.8333, 1.0, 0.4424], ["Ga", 0.6667, 0.1667, 0.4424], ["Ga", 0.8333, 0.5, 0.4424], ["Ga", 0.0, 0.8333, 0.4424], ["Ga", 1.0, 0.3333, 0.4424], ["N", 0.0, 0.5, 0.4284], ["N", 0.1667, 0.8333, 0.4284], ["N", 0.0, 0.0, 0.4284], ["N", 0.1667, 0.3333, 0.4284], ["N", 0.3333, 0.6667, 0.4284], ["N", 0.3333, 0.1667, 0.4284], ["N", 0.5, 0.5, 0.4284], ["N", 0.6667, 0.8333, 0.4284], ["N", 0.5, 0.0, 0.4284], ["N", 0.6667, 0.3333, 0.4284], ["N", 0.8333, 0.6667, 0.4284], ["N", 0.8333, 0.1667, 0.4284], ["Ga", 0.0, 0.5, 0.3857], ["Ga", 0.1667, 0.8333, 0.3857], ["Ga", 0.0, 0.0, 0.3857], ["Ga", 0.1667, 0.3333, 0.3857], ["Ga", 0.3333, 0.6667, 0.3857], ["Ga", 0.3333, 0.1667, 0.3857], ["Ga", 0.5, 0.5, 0.3857], ["Ga", 0.6667, 0.8333, 0.3857], ["Ga", 0.5, 0.0, 0.3857], ["Ga", 0.6667, 0.3333, 0.3857], ["Ga", 0.8333, 0.6667, 0.3857], ["Ga", 0.8333, 0.1667, 0.3857], ["N", 0.1667, 0.6667, 0.3717], ["N", 0.3333, 1.0, 0.3717], ["N", 0.1667, 0.1667, 0.3717], ["N", 0.3333, 0.5, 0.3717], ["N", 0.5, 0.8333, 0.3717], ["N", 0.5, 0.3333, 0.3717], ["N", 0.6667, 0.6667, 0.3717], ["N", 0.8333, 1.0, 0.3717], ["N", 0.6667, 0.1667, 0.3717], ["N", 0.8333, 0.5, 0.3717], ["N", 0.0, 0.8333, 0.3717], ["N", 1.0, 0.3333, 0.3717], ["H", 0.3333, 1.0, 0.3495], ["H", 0.1667, 0.1667, 0.3495], ["H", 0.3333, 0.5, 0.3495], ["H", 0.5, 0.8333, 0.3495], ["H", 0.6667, 0.6667, 0.3495], ["H", 0.6667, 0.1667, 0.3495], ["H", 0.8333, 0.5, 0.3495], ["H", 0.0, 0.8333, 0.3495], ["H", 1.0, 0.3333, 0.3495], ["Ga", 0.9937, 0.4976, 0.0012], ["Ga", 0.1584, 0.8277, 0.0033], ["Ga", 0.9983, 0.9977, 0.9971], ["Ga", 0.1632, 0.3306, 0.0014], ["Ga", 0.329, 0.6656, 0.0017], ["Ga", 0.328, 0.1634, 0.0013], ["Ga", 0.4937, 0.5018, 0.0005], ["Ga", 0.6583, 0.8317, 0.9996], ["Ga", 0.4942, 0.0007, 0.9986], ["Ga", 0.664, 0.3344, 0.9988], ["Ga", 0.8232, 0.6655, 0.9993], ["Ga", 0.8259, 0.1622, 0.9989], ["N", 0.161, 0.6621, 0.0156], ["N", 0.3269, 0.9968, 0.0146], ["N", 0.161, 0.1628, 0.0142], ["N", 0.3283, 0.4981, 0.0151], ["N", 0.4958, 0.8351, 0.0144], ["N", 0.4966, 0.3343, 0.0128], ["N", 0.6592, 0.6663, 0.0141], ["N", 0.8303, 0.9964, 0.0125], ["N", 0.662, 0.1678, 0.0135], ["N", 0.8276, 0.5006, 0.0136], ["N", 0.9908, 0.8305, 0.0139], ["N", 0.9943, 0.3296, 0.0131], ["Ga", 0.1663, 0.6659, 0.0576], ["Ga", 0.3335, 0.9997, 0.057], ["Ga", 0.1655, 0.1654, 0.0567], ["Ga", 0.3331, 0.4999, 0.0573], ["Ga", 0.5001, 0.8342, 0.0567], ["Ga", 0.5002, 0.3338, 0.0564], ["Ga", 0.666, 0.6671, 0.0567], ["Ga", 0.8334, 0.9995, 0.0558], ["Ga", 0.6661, 0.1668, 0.0562], ["Ga", 0.8324, 0.5003, 0.0565], ["Ga", 0.9981, 0.8334, 0.0566], ["Ga", 0.999, 0.3325, 0.0565], ["N", 0.0, 0.5, 0.0707], ["N", 0.1667, 0.8333, 0.0707], ["N", 0.0, 0.0, 0.0707], ["N", 0.1667, 0.3333, 0.0707], ["N", 0.3333, 0.6667, 0.0707], ["N", 0.3333, 0.1667, 0.0707], ["N", 0.5, 0.5, 0.0707], ["N", 0.6667, 0.8333, 0.0707], ["N", 0.5, 0.0, 0.0707], ["N", 0.6667, 0.3333, 0.0707], ["N", 0.8333, 0.6667, 0.0707], ["N", 0.8333, 0.1667, 0.0707], ["Ga", 0.0, 0.5, 0.1134], ["Ga", 0.1667, 0.8333, 0.1134], ["Ga", 0.0, 0.0, 0.1134], ["Ga", 0.1667, 0.3333, 0.1134], ["Ga", 0.3333, 0.6667, 0.1134], ["Ga", 0.3333, 0.1667, 0.1134], ["Ga", 0.5, 0.5, 0.1134], ["Ga", 0.6667, 0.8333, 0.1134], ["Ga", 0.5, 0.0, 0.1134], ["Ga", 0.6667, 0.3333, 0.1134], ["Ga", 0.8333, 0.6667, 0.1134], ["Ga", 0.8333, 0.1667, 0.1134], ["N", 0.1667, 0.6667, 0.1274], ["N", 0.3333, 1.0, 0.1274], ["N", 0.1667, 0.1667, 0.1274], ["N", 0.3333, 0.5, 0.1274], ["N", 0.5, 0.8333, 0.1274], ["N", 0.5, 0.3333, 0.1274], ["N", 0.6667, 0.6667, 0.1274], ["N", 0.8333, 1.0, 0.1274], ["N", 0.6667, 0.1667, 0.1274], ["N", 0.8333, 0.5, 0.1274], ["N", 0.0, 0.8333, 0.1274], ["N", 1.0, 0.3333, 0.1274], ["Ga", 0.1667, 0.6667, 0.1701], ["Ga", 0.3333, 1.0, 0.1701], ["Ga", 0.1667, 0.1667, 0.1701], ["Ga", 0.3333, 0.5, 0.1701], ["Ga", 0.5, 0.8333, 0.1701], ["Ga", 0.5, 0.3333, 0.1701], ["Ga", 0.6667, 0.6667, 0.1701], ["Ga", 0.8333, 1.0, 0.1701], ["Ga", 0.6667, 0.1667, 0.1701], ["Ga", 0.8333, 0.5, 0.1701], ["Ga", 0.0, 0.8333, 0.1701], ["Ga", 1.0, 0.3333, 0.1701], ["N", 0.0, 0.5, 0.1841], ["N", 0.1667, 0.8333, 0.1841], ["N", 0.0, 0.0, 0.1841], ["N", 0.1667, 0.3333, 0.1841], ["N", 0.3333, 0.6667, 0.1841], ["N", 0.3333, 0.1667, 0.1841], ["N", 0.5, 0.5, 0.1841], ["N", 0.6667, 0.8333, 0.1841], ["N", 0.5, 0.0, 0.1841], ["N", 0.6667, 0.3333, 0.1841], ["N", 0.8333, 0.6667, 0.1841], ["N", 0.8333, 0.1667, 0.1841], ["Ga", 0.0, 0.5, 0.2268], ["Ga", 0.1667, 0.8333, 0.2268], ["Ga", 0.0, 0.0, 0.2268], ["Ga", 0.1667, 0.3333, 0.2268], ["Ga", 0.3333, 0.6667, 0.2268], ["Ga", 0.3333, 0.1667, 0.2268], ["Ga", 0.5, 0.5, 0.2268], ["Ga", 0.6667, 0.8333, 0.2268], ["Ga", 0.5, 0.0, 0.2268], ["Ga", 0.6667, 0.3333, 0.2268], ["Ga", 0.8333, 0.6667, 0.2268], ["Ga", 0.8333, 0.1667, 0.2268], ["N", 0.1667, 0.6667, 0.2407], ["N", 0.3333, 1.0, 0.2407], ["N", 0.1667, 0.1667, 0.2407], ["N", 0.3333, 0.5, 0.2407], ["N", 0.5, 0.8333, 0.2407], ["N", 0.5, 0.3333, 0.2407], ["N", 0.6667, 0.6667, 0.2407], ["N", 0.8333, 1.0, 0.2407], ["N", 0.6667, 0.1667, 0.2407], ["N", 0.8333, 0.5, 0.2407], ["N", 0.0, 0.8333, 0.2407], ["N", 1.0, 0.3333, 0.2407], ["H", 0.3333, 1.0, 0.263], ["H", 0.1667, 0.1667, 0.263], ["H", 0.3333, 0.5, 0.263], ["H", 0.5, 0.8333, 0.263], ["H", 0.6667, 0.6667, 0.263], ["H", 0.6667, 0.1667, 0.263], ["H", 0.8333, 0.5, 0.263], ["H", 0.0, 0.8333, 0.263], ["H", 1.0, 0.3333, 0.263], ["N", 0.3184, 0.6584, 0.9602], ["Sc", 0.6096, 0.8751, 0.8814], ["Al", 0.1287, 0.025, 0.8454], ["Al", 0.001, 0.3024, 0.663], ["O", 0.0958, 0.4798, 0.8124], ["Al", 0.9936, 0.8096, 0.7817], ["Al", 0.1848, 0.96, 0.7222], ["O", 0.0414, 0.4718, 0.753], ["O", 0.4819, 0.6667, 0.8683], ["Al", 0.7311, 0.0078, 0.6746], ["Al", 0.4595, 0.7185, 0.6807], ["Al", 0.2757, 0.0435, 0.784], ["O", 0.2816, 0.0147, 0.8589], ["Al", 0.6995, 0.6957, 0.6649], ["N", 0.6069, 0.2736, 0.8532], ["Al", 0.5253, 0.4776, 0.6966], ["Al", 0.31, 0.6581, 0.8875], ["O", 0.8475, 0.9938, 0.6979], ["O", 0.8042, 0.1407, 0.9592], ["O", 0.6661, 0.4909, 0.8018], ["O", 0.1554, 0.6573, 0.9102], ["O", 0.5515, 0.5296, 0.6555], ["O", 0.0285, 0.1928, 0.9136], ["N", 0.0212, 0.4789, 0.6515], ["O", 0.1527, 0.1028, 0.7079], ["O", 0.4841, 0.5181, 0.9583], ["Al", 0.0486, 0.8629, 0.9399], ["Sc", 0.548, 0.2496, 0.7612], ["O", 0.656, 0.0803, 0.6998], ["O", 0.821, 0.7702, 0.8009], ["Al", 0.5421, 0.3459, 0.8242], ["Al", 0.1672, 0.18, 0.9396], ["O", 0.1455, 0.8943, 0.7584], ["O", 0.201, 0.5973, 0.701], ["O", 0.0563, 0.0115, 0.6524], ["O", 0.3343, 0.6731, 0.6523], ["O", 0.285, 0.4976, 0.9068], ["Al", 0.186, 0.3088, 0.8892], ["Al", 0.8994, 0.4979, 0.7437], ["O", 0.949, 0.7257, 0.9122], ["O", 0.6508, 0.9298, 0.7823], ["O", 0.1316, 0.2856, 0.7904], ["O", 0.4815, 0.8118, 0.7157], ["O", 0.4887, 0.986, 0.6511], ["O", 0.3266, 0.1297, 0.6508], ["N", 0.755, 0.827, 0.9076], ["Al", 0.8207, 0.6304, 0.824], ["O", 0.1498, 0.191, 0.856], ["O", 0.0754, 0.3663, 0.8731], ["O", 0.9097, 0.5483, 0.7049], ["N", 0.9387, 0.316, 0.6994], ["O", 0.6213, 0.6953, 0.758], ["Al", 0.7487, 0.8447, 0.7772], ["O", 0.001, 0.6945, 0.8087], ["N", 0.0224, 0.0038, 0.9552], ["O", 0.4631, 0.3996, 0.8527], ["O", 0.3304, 0.1618, 0.9604], ["Al", 0.7879, 0.1171, 0.7857], ["Al", 0.2906, 0.2626, 0.7274], ["O", 0.1985, 0.3347, 0.9612], ["N", 0.4828, 0.9939, 0.9576], ["O", 0.1519, 0.2897, 0.654], ["O", 0.4956, 0.1778, 0.9142], ["O", 0.5168, 0.0549, 0.7493], ["O", 0.7076, 0.6285, 0.6995], ["N", 0.3282, 0.9691, 0.7026], ["Al", 0.0359, 0.0982, 0.7913], ["O", 0.4307, 0.216, 0.7995], ["N", 0.6655, 0.1701, 0.7974], ["O", 0.5425, 0.4247, 0.7408], ["O", 0.2089, 0.9498, 0.9189], ["Sc", 0.851, 0.0167, 0.9319], ["Al", 0.0674, 0.6051, 0.8306], ["Al", 0.9111, 0.2569, 0.8922], ["Sc", 0.9743, 0.1037, 0.7257], ["O", 0.3221, 0.152, 0.7504], ["O", 0.8379, 0.2491, 0.8531], ["Al", 0.1699, 0.6453, 0.6668], ["Sc", 0.4084, 0.211, 0.8764], ["Al", 0.4826, 0.9741, 0.715], ["O", 0.8547, 0.1613, 0.7507], ["O", 0.7922, 0.661, 0.9589], ["N", 0.8606, 0.6401, 0.7545], ["N", 0.2189, 0.7134, 0.8551], ["Al", 0.7868, 0.3784, 0.8674], ["O", 0.7158, 0.3634, 0.6565], ["O", 0.9243, 0.972, 0.7629], ["O", 0.4531, 0.5853, 0.7047], ["O", 0.6055, 0.5316, 0.9095], ["O", 0.9967, 0.5154, 0.9605], ["N", 0.3058, 0.266, 0.9102], ["O", 0.7378, 0.6498, 0.8575], ["Al", 0.3686, 0.0442, 0.9379], ["O", 0.7556, 0.0866, 0.9026], ["O", 0.6716, 0.3502, 0.9573], ["Al", 0.6646, 0.157, 0.8368], ["Al", 0.2146, 0.1762, 0.6704], ["O", 0.0082, 0.8751, 0.8654], ["Al", 0.1634, 0.4557, 0.7779], ["O", 0.8595, 0.7248, 0.6502], ["Al", 0.6669, 0.6848, 0.9365], ["O", 0.8991, 0.1035, 0.8115], ["O", 0.0151, 0.8343, 0.7032], ["Al", 0.7826, 0.2136, 0.7226], ["N", 0.1658, 0.8093, 0.6529], ["Al", 0.853, 0.7719, 0.8848], ["Al", 0.53, 0.9962, 0.7837], ["O", 0.1682, 0.3239, 0.731], ["Al", 0.1074, 0.4407, 0.7191], ["O", 0.3251, 0.5793, 0.7638], ["Al", 0.5581, 0.5609, 0.8716], ["O", 0.6271, 0.8124, 0.9581], ["Sc", 0.8485, 0.5143, 0.9341], ["N", 0.4444, 0.8267, 0.9055], ["N", 0.6378, 0.8222, 0.6586], ["O", 0.8939, 0.5333, 0.848], ["Al", 0.4592, 0.6655, 0.7391], ["O", 0.3609, 0.9398, 0.7977], ["Sc", 0.04, 0.2909, 0.8326], ["Al", 0.0278, 0.8475, 0.6646], ["N", 0.1172, 0.0037, 0.8058], ["Sc", 0.3646, 0.903, 0.8401], ["Sc", 0.6776, 0.1795, 0.9317], ["Al", 0.4717, 0.8289, 0.9442], ["Al", 0.6701, 0.5637, 0.7641], ["Al", 0.8693, 0.4283, 0.6761], ["O", 0.5685, 0.978, 0.8472], ["O", 0.1285, 0.7914, 0.9633], ["Sc", 0.1392, 0.8029, 0.8859], ["Al", 0.1588, 0.6568, 0.9477], ["N", 0.8269, 0.3622, 0.9059], ["O", 0.7438, 0.3326, 0.7407], ["Sc", 0.488, 0.3498, 0.9347], ["Al", 0.3178, 0.501, 0.9445], ["Al", 0.8708, 0.6799, 0.7153], ["O", 0.3724, 0.3132, 0.6931], ["O", 0.8441, 0.1508, 0.6501], ["Al", 0.3364, 0.9786, 0.664]]}, "structure_after_r2scan": {"lattice_angstrom": [[9.567, 5.524, 0.0], [-9.567, 5.524, 0.0], [0.0, 0.0, 45.811]], "sites_fractional": [["Ga", 0.0044, 0.4969, 0.6115], ["Ga", 0.1705, 0.826, 0.6112], ["Ga", 0.0095, 0.002, 0.6125], ["Ga", 0.1722, 0.3294, 0.6121], ["Ga", 0.34, 0.6679, 0.6119], ["Ga", 0.3392, 0.1615, 0.6109], ["Ga", 0.5085, 0.4985, 0.6157], ["Ga", 0.6625, 0.8323, 0.6152], ["Ga", 0.5034, 0.9986, 0.6118], ["Ga", 0.678, 0.3365, 0.6173], ["Ga", 0.8408, 0.6711, 0.61], ["Ga", 0.8333, 0.1601, 0.61], ["N", 0.1721, 0.6615, 0.5971], ["N", 0.3357, 0.9954, 0.5971], ["N", 0.1741, 0.1671, 0.5977], ["N", 0.3403, 0.4978, 0.6005], ["N", 0.5039, 0.8326, 0.5977], ["N", 0.5085, 0.3333, 0.6008], ["N", 0.6686, 0.6675, 0.5995], ["N", 0.8355, 0.9922, 0.5993], ["N", 0.6704, 0.169, 0.5989], ["N", 0.8383, 0.502, 0.5987], ["N", 0.0078, 0.8359, 0.5972], ["N", 0.0041, 0.3272, 0.5979], ["Ga", 0.1674, 0.6662, 0.5553], ["Ga", 0.3335, 0.9991, 0.5553], ["Ga", 0.1674, 0.1666, 0.5555], ["Ga", 0.3347, 0.4997, 0.5567], ["Ga", 0.5009, 0.8336, 0.5557], ["Ga", 0.5024, 0.3343, 0.5571], ["Ga", 0.6662, 0.6672, 0.5566], ["Ga", 0.8331, 0.9976, 0.5563], ["Ga", 0.6666, 0.1678, 0.5563], ["Ga", 0.8333, 0.4995, 0.5561], ["Ga", 0.0014, 0.8341, 0.5553], ["Ga", 0.0008, 0.3327, 0.5556], ["N", 0.0, 0.5, 0.5418], ["N", 0.1667, 0.8333, 0.5418], ["N", 0.0, 0.0, 0.5418], ["N", 0.1667, 0.3333, 0.5418], ["N", 0.3333, 0.6667, 0.5418], ["N", 0.3333, 0.1667, 0.5418], ["N", 0.5, 0.5, 0.5418], ["N", 0.6667, 0.8333, 0.5418], ["N", 0.5, 0.0, 0.5418], ["N", 0.6667, 0.3333, 0.5418], ["N", 0.8333, 0.6667, 0.5418], ["N", 0.8333, 0.1667, 0.5418], ["Ga", 0.0, 0.5, 0.4991], ["Ga", 0.1667, 0.8333, 0.4991], ["Ga", 0.0, 0.0, 0.4991], ["Ga", 0.1667, 0.3333, 0.4991], ["Ga", 0.3333, 0.6667, 0.4991], ["Ga", 0.3333, 0.1667, 0.4991], ["Ga", 0.5, 0.5, 0.4991], ["Ga", 0.6667, 0.8333, 0.4991], ["Ga", 0.5, 0.0, 0.4991], ["Ga", 0.6667, 0.3333, 0.4991], ["Ga", 0.8333, 0.6667, 0.4991], ["Ga", 0.8333, 0.1667, 0.4991], ["N", 0.1667, 0.6667, 0.4851], ["N", 0.3333, 1.0, 0.4851], ["N", 0.1667, 0.1667, 0.4851], ["N", 0.3333, 0.5, 0.4851], ["N", 0.5, 0.8333, 0.4851], ["N", 0.5, 0.3333, 0.4851], ["N", 0.6667, 0.6667, 0.4851], ["N", 0.8333, 1.0, 0.4851], ["N", 0.6667, 0.1667, 0.4851], ["N", 0.8333, 0.5, 0.4851], ["N", 0.0, 0.8333, 0.4851], ["N", 1.0, 0.3333, 0.4851], ["Ga", 0.1667, 0.6667, 0.4424], ["Ga", 0.3333, 1.0, 0.4424], ["Ga", 0.1667, 0.1667, 0.4424], ["Ga", 0.3333, 0.5, 0.4424], ["Ga", 0.5, 0.8333, 0.4424], ["Ga", 0.5, 0.3333, 0.4424], ["Ga", 0.6667, 0.6667, 0.4424], ["Ga", 0.8333, 1.0, 0.4424], ["Ga", 0.6667, 0.1667, 0.4424], ["Ga", 0.8333, 0.5, 0.4424], ["Ga", 0.0, 0.8333, 0.4424], ["Ga", 1.0, 0.3333, 0.4424], ["N", 0.0, 0.5, 0.4284], ["N", 0.1667, 0.8333, 0.4284], ["N", 0.0, 0.0, 0.4284], ["N", 0.1667, 0.3333, 0.4284], ["N", 0.3333, 0.6667, 0.4284], ["N", 0.3333, 0.1667, 0.4284], ["N", 0.5, 0.5, 0.4284], ["N", 0.6667, 0.8333, 0.4284], ["N", 0.5, 0.0, 0.4284], ["N", 0.6667, 0.3333, 0.4284], ["N", 0.8333, 0.6667, 0.4284], ["N", 0.8333, 0.1667, 0.4284], ["Ga", 0.0, 0.5, 0.3857], ["Ga", 0.1667, 0.8333, 0.3857], ["Ga", 0.0, 0.0, 0.3857], ["Ga", 0.1667, 0.3333, 0.3857], ["Ga", 0.3333, 0.6667, 0.3857], ["Ga", 0.3333, 0.1667, 0.3857], ["Ga", 0.5, 0.5, 0.3857], ["Ga", 0.6667, 0.8333, 0.3857], ["Ga", 0.5, 0.0, 0.3857], ["Ga", 0.6667, 0.3333, 0.3857], ["Ga", 0.8333, 0.6667, 0.3857], ["Ga", 0.8333, 0.1667, 0.3857], ["N", 0.1667, 0.6667, 0.3717], ["N", 0.3333, 1.0, 0.3717], ["N", 0.1667, 0.1667, 0.3717], ["N", 0.3333, 0.5, 0.3717], ["N", 0.5, 0.8333, 0.3717], ["N", 0.5, 0.3333, 0.3717], ["N", 0.6667, 0.6667, 0.3717], ["N", 0.8333, 1.0, 0.3717], ["N", 0.6667, 0.1667, 0.3717], ["N", 0.8333, 0.5, 0.3717], ["N", 0.0, 0.8333, 0.3717], ["N", 1.0, 0.3333, 0.3717], ["H", 0.3333, 1.0, 0.3495], ["H", 0.1667, 0.1667, 0.3495], ["H", 0.3333, 0.5, 0.3495], ["H", 0.5, 0.8333, 0.3495], ["H", 0.6667, 0.6667, 0.3495], ["H", 0.6667, 0.1667, 0.3495], ["H", 0.8333, 0.5, 0.3495], ["H", 0.0, 0.8333, 0.3495], ["H", 1.0, 0.3333, 0.3495], ["Ga", 0.9942, 0.5003, 0.0011], ["Ga", 0.1582, 0.8304, 0.0032], ["Ga", 0.9989, 0.0013, 0.9971], ["Ga", 0.1638, 0.3338, 0.0013], ["Ga", 0.3292, 0.6686, 0.0016], ["Ga", 0.3283, 0.1664, 0.0012], ["Ga", 0.4938, 0.5047, 0.0004], ["Ga", 0.658, 0.8341, 0.9996], ["Ga", 0.4943, 0.004, 0.9986], ["Ga", 0.6645, 0.3374, 0.9989], ["Ga", 0.8234, 0.6685, 0.9994], ["Ga", 0.8255, 0.1648, 0.9989], ["N", 0.1612, 0.6649, 0.0156], ["N", 0.3265, 0.9995, 0.0146], ["N", 0.1618, 0.1662, 0.0143], ["N", 0.3287, 0.501, 0.0151], ["N", 0.4961, 0.8379, 0.0144], ["N", 0.497, 0.3372, 0.0129], ["N", 0.6592, 0.6688, 0.0142], ["N", 0.8301, 0.9989, 0.0125], ["N", 0.6622, 0.1707, 0.0136], ["N", 0.8284, 0.5036, 0.0136], ["N", 0.9911, 0.8334, 0.0139], ["N", 0.9946, 0.3321, 0.0131], ["Ga", 0.1662, 0.6662, 0.0575], ["Ga", 0.3334, 0.0, 0.0569], ["Ga", 0.1655, 0.1658, 0.0566], ["Ga", 0.3331, 0.5002, 0.0572], ["Ga", 0.5001, 0.8345, 0.0566], ["Ga", 0.5002, 0.3341, 0.0563], ["Ga", 0.6659, 0.6673, 0.0567], ["Ga", 0.8334, 0.9997, 0.0557], ["Ga", 0.666, 0.1671, 0.0561], ["Ga", 0.8324, 0.5006, 0.0564], ["Ga", 0.998, 0.8337, 0.0565], ["Ga", 0.999, 0.3328, 0.0563], ["N", 0.0, 0.5, 0.0707], ["N", 0.1667, 0.8333, 0.0707], ["N", 0.0, 0.0, 0.0707], ["N", 0.1667, 0.3333, 0.0707], ["N", 0.3333, 0.6667, 0.0707], ["N", 0.3333, 0.1667, 0.0707], ["N", 0.5, 0.5, 0.0707], ["N", 0.6667, 0.8333, 0.0707], ["N", 0.5, 0.0, 0.0707], ["N", 0.6667, 0.3333, 0.0707], ["N", 0.8333, 0.6667, 0.0707], ["N", 0.8333, 0.1667, 0.0707], ["Ga", 0.0, 0.5, 0.1134], ["Ga", 0.1667, 0.8333, 0.1134], ["Ga", 0.0, 0.0, 0.1134], ["Ga", 0.1667, 0.3333, 0.1134], ["Ga", 0.3333, 0.6667, 0.1134], ["Ga", 0.3333, 0.1667, 0.1134], ["Ga", 0.5, 0.5, 0.1134], ["Ga", 0.6667, 0.8333, 0.1134], ["Ga", 0.5, 0.0, 0.1134], ["Ga", 0.6667, 0.3333, 0.1134], ["Ga", 0.8333, 0.6667, 0.1134], ["Ga", 0.8333, 0.1667, 0.1134], ["N", 0.1667, 0.6667, 0.1274], ["N", 0.3333, 1.0, 0.1274], ["N", 0.1667, 0.1667, 0.1274], ["N", 0.3333, 0.5, 0.1274], ["N", 0.5, 0.8333, 0.1274], ["N", 0.5, 0.3333, 0.1274], ["N", 0.6667, 0.6667, 0.1274], ["N", 0.8333, 1.0, 0.1274], ["N", 0.6667, 0.1667, 0.1274], ["N", 0.8333, 0.5, 0.1274], ["N", 0.0, 0.8333, 0.1274], ["N", 1.0, 0.3333, 0.1274], ["Ga", 0.1667, 0.6667, 0.1701], ["Ga", 0.3333, 1.0, 0.1701], ["Ga", 0.1667, 0.1667, 0.1701], ["Ga", 0.3333, 0.5, 0.1701], ["Ga", 0.5, 0.8333, 0.1701], ["Ga", 0.5, 0.3333, 0.1701], ["Ga", 0.6667, 0.6667, 0.1701], ["Ga", 0.8333, 1.0, 0.1701], ["Ga", 0.6667, 0.1667, 0.1701], ["Ga", 0.8333, 0.5, 0.1701], ["Ga", 0.0, 0.8333, 0.1701], ["Ga", 1.0, 0.3333, 0.1701], ["N", 0.0, 0.5, 0.1841], ["N", 0.1667, 0.8333, 0.1841], ["N", 0.0, 0.0, 0.1841], ["N", 0.1667, 0.3333, 0.1841], ["N", 0.3333, 0.6667, 0.1841], ["N", 0.3333, 0.1667, 0.1841], ["N", 0.5, 0.5, 0.1841], ["N", 0.6667, 0.8333, 0.1841], ["N", 0.5, 0.0, 0.1841], ["N", 0.6667, 0.3333, 0.1841], ["N", 0.8333, 0.6667, 0.1841], ["N", 0.8333, 0.1667, 0.1841], ["Ga", 0.0, 0.5, 0.2268], ["Ga", 0.1667, 0.8333, 0.2268], ["Ga", 0.0, 0.0, 0.2268], ["Ga", 0.1667, 0.3333, 0.2268], ["Ga", 0.3333, 0.6667, 0.2268], ["Ga", 0.3333, 0.1667, 0.2268], ["Ga", 0.5, 0.5, 0.2268], ["Ga", 0.6667, 0.8333, 0.2268], ["Ga", 0.5, 0.0, 0.2268], ["Ga", 0.6667, 0.3333, 0.2268], ["Ga", 0.8333, 0.6667, 0.2268], ["Ga", 0.8333, 0.1667, 0.2268], ["N", 0.1667, 0.6667, 0.2407], ["N", 0.3333, 1.0, 0.2407], ["N", 0.1667, 0.1667, 0.2407], ["N", 0.3333, 0.5, 0.2407], ["N", 0.5, 0.8333, 0.2407], ["N", 0.5, 0.3333, 0.2407], ["N", 0.6667, 0.6667, 0.2407], ["N", 0.8333, 1.0, 0.2407], ["N", 0.6667, 0.1667, 0.2407], ["N", 0.8333, 0.5, 0.2407], ["N", 0.0, 0.8333, 0.2407], ["N", 1.0, 0.3333, 0.2407], ["H", 0.3333, 1.0, 0.263], ["H", 0.1667, 0.1667, 0.263], ["H", 0.3333, 0.5, 0.263], ["H", 0.5, 0.8333, 0.263], ["H", 0.6667, 0.6667, 0.263], ["H", 0.6667, 0.1667, 0.263], ["H", 0.8333, 0.5, 0.263], ["H", 0.0, 0.8333, 0.263], ["H", 1.0, 0.3333, 0.263], ["N", 0.3185, 0.6632, 0.9602], ["Sc", 0.6106, 0.8833, 0.8816], ["Al", 0.1301, 0.0341, 0.846], ["Al", 0.0007, 0.3026, 0.6635], ["O", 0.095, 0.4896, 0.813], ["Al", 0.996, 0.8203, 0.7825], ["Al", 0.1826, 0.9587, 0.7222], ["O", 0.0415, 0.4762, 0.7534], ["O", 0.4835, 0.676, 0.8684], ["Al", 0.7315, 0.009, 0.6752], ["Al", 0.4602, 0.7205, 0.6811], ["Al", 0.2775, 0.0541, 0.7846], ["O", 0.2822, 0.0228, 0.8595], ["Al", 0.6992, 0.6964, 0.6652], ["N", 0.6071, 0.2824, 0.8535], ["Al", 0.5272, 0.4803, 0.6987], ["Al", 0.3117, 0.667, 0.8877], ["O", 0.847, 0.9943, 0.6985], ["O", 0.8024, 0.1448, 0.9594], ["O", 0.669, 0.5004, 0.8023], ["O", 0.1571, 0.6652, 0.9103], ["O", 0.5523, 0.531, 0.6557], ["O", 0.0301, 0.2006, 0.9138], ["N", 0.023, 0.4798, 0.6516], ["O", 0.1516, 0.1026, 0.708], ["O", 0.4839, 0.5224, 0.9586], ["Al", 0.0488, 0.8682, 0.94], ["Sc", 0.5489, 0.2584, 0.7613], ["O", 0.6562, 0.0832, 0.6999], ["O", 0.8221, 0.7787, 0.8015], ["Al", 0.5432, 0.3559, 0.8245], ["Al", 0.1697, 0.186, 0.9397], ["O", 0.1466, 0.9045, 0.7589], ["O", 0.2006, 0.5976, 0.7012], ["O", 0.057, 0.0113, 0.6523], ["O", 0.3351, 0.6743, 0.6526], ["O", 0.2872, 0.5063, 0.9068], ["Al", 0.1874, 0.3175, 0.8895], ["Al", 0.8995, 0.5027, 0.7444], ["O", 0.9487, 0.7314, 0.9124], ["O", 0.6514, 0.9374, 0.7832], ["O", 0.1317, 0.2951, 0.791], ["O", 0.482, 0.8157, 0.7159], ["O", 0.487, 0.9865, 0.6509], ["O", 0.3262, 0.1309, 0.6509], ["N", 0.7563, 0.8348, 0.908], ["Al", 0.8225, 0.64, 0.8246], ["O", 0.1533, 0.2002, 0.8568], ["O", 0.0765, 0.3754, 0.8737], ["O", 0.9087, 0.5507, 0.7052], ["N", 0.9375, 0.3181, 0.6996], ["O", 0.6233, 0.7029, 0.7584], ["Al", 0.7489, 0.8522, 0.778], ["O", 0.003, 0.7054, 0.8096], ["N", 0.0234, 0.01, 0.9552], ["O", 0.4648, 0.4101, 0.8528], ["O", 0.3313, 0.1679, 0.9604], ["Al", 0.7894, 0.1248, 0.7863], ["Al", 0.2852, 0.262, 0.7273], ["O", 0.1987, 0.3399, 0.9613], ["N", 0.4823, 0.9994, 0.9577], ["O", 0.1509, 0.2888, 0.6541], ["O", 0.4957, 0.1842, 0.9142], ["O", 0.5198, 0.0628, 0.7494], ["O", 0.7095, 0.6331, 0.6998], ["N", 0.3285, 0.9718, 0.7029], ["Al", 0.0376, 0.1076, 0.7922], ["O", 0.4331, 0.2255, 0.8], ["N", 0.6679, 0.1791, 0.7978], ["O", 0.5516, 0.4352, 0.7406], ["O", 0.2087, 0.9564, 0.9192], ["Sc", 0.8526, 0.0249, 0.9319], ["Al", 0.0682, 0.6155, 0.8313], ["Al", 0.9124, 0.2652, 0.8924], ["Sc", 0.973, 0.1062, 0.7264], ["O", 0.3262, 0.1635, 0.7511], ["O", 0.8386, 0.2586, 0.8537], ["Al", 0.1709, 0.6464, 0.6672], ["Sc", 0.4081, 0.2199, 0.8765], ["Al", 0.4833, 0.9783, 0.7155], ["O", 0.8524, 0.1638, 0.7509], ["O", 0.792, 0.6663, 0.9591], ["N", 0.8643, 0.6476, 0.755], ["N", 0.2223, 0.7229, 0.8554], ["Al", 0.787, 0.3875, 0.8677], ["O", 0.7197, 0.3661, 0.6561], ["O", 0.9255, 0.9791, 0.7639], ["O", 0.4552, 0.5895, 0.7054], ["O", 0.6062, 0.5396, 0.9097], ["O", 0.9974, 0.5196, 0.9605], ["N", 0.3079, 0.2753, 0.9106], ["O", 0.739, 0.6592, 0.858], ["Al", 0.3688, 0.0506, 0.9379], ["O", 0.7573, 0.0945, 0.9026], ["O", 0.6725, 0.3555, 0.9576], ["Al", 0.6655, 0.166, 0.8372], ["Al", 0.2149, 0.1769, 0.6708], ["O", 0.0094, 0.8847, 0.866], ["Al", 0.1641, 0.4653, 0.779], ["O", 0.8589, 0.7257, 0.65], ["Al", 0.6679, 0.6915, 0.9366], ["O", 0.9012, 0.113, 0.8122], ["O", 0.016, 0.8357, 0.703], ["Al", 0.7808, 0.2167, 0.7231], ["N", 0.166, 0.81, 0.6529], ["Al", 0.8545, 0.7798, 0.8851], ["Al", 0.5323, 0.0061, 0.7841], ["O", 0.1639, 0.3232, 0.7306], ["Al", 0.1059, 0.4425, 0.7197], ["O", 0.3249, 0.5841, 0.764], ["Al", 0.5595, 0.5705, 0.8718], ["O", 0.6267, 0.8166, 0.9582], ["Sc", 0.8487, 0.5203, 0.9345], ["N", 0.4458, 0.8351, 0.9058], ["N", 0.6382, 0.8237, 0.6587], ["O", 0.8955, 0.5435, 0.8489], ["Al", 0.4606, 0.6709, 0.7397], ["O", 0.3631, 0.9498, 0.798], ["Sc", 0.0399, 0.3011, 0.833], ["Al", 0.0271, 0.8472, 0.6646], ["N", 0.1187, 0.0128, 0.8064], ["Sc", 0.367, 0.9138, 0.8405], ["Sc", 0.6769, 0.1851, 0.9317], ["Al", 0.4719, 0.8345, 0.9444], ["Al", 0.6751, 0.5734, 0.7648], ["Al", 0.8709, 0.4307, 0.6766], ["O", 0.57, 0.9876, 0.8478], ["O", 0.1269, 0.7948, 0.9633], ["Sc", 0.1399, 0.8104, 0.886], ["Al", 0.1588, 0.6615, 0.9476], ["N", 0.8262, 0.369, 0.9063], ["O", 0.7445, 0.3376, 0.7408], ["Sc", 0.49, 0.3569, 0.9347], ["Al", 0.3182, 0.5057, 0.9444], ["Al", 0.8717, 0.6833, 0.7157], ["O", 0.3727, 0.3164, 0.6937], ["O", 0.845, 0.1506, 0.6504], ["Al", 0.3365, 0.9799, 0.6644]]}, "definitions": "The barrier for holes is the channel's valence edge less the insulator's, and that for electrons is the insulator's conduction edge less the channel's. By our own rule, the glass's valence edge passes over one filled level for every 20 anions, which in oxides usually puts it 0.2 to 0.7 eV under the highest, and with nitrogen can put it further. Its conduction edge passes over up to as many empty levels that are spread over fewer than ten atoms.", "run_times": ["r²SCAN and HSE06 on the channel's crystal (4 atoms): 11 s on 16 vCPUs (Intel Xeon).", "melt, quench and vibrations of the glass with PET-MAD, 6 runs (130 atoms): 1,307 to 3,997 s each on 4 vCPUs (AMD EPYC, Intel Xeon).", "r²SCAN relaxation of the glass in the DFT code, 6 runs (130 atoms): 165 to 505 s each on 16 vCPUs (Intel Xeon).", "levels of the glass in the DFT code, once with HSE06 and twice with dielectric-dependent PBE0, 6 runs (130 atoms): 205 to 364 s each on 16 vCPUs (AMD EPYC, Intel Xeon).", "melt and quench of the insulator on the channel with PET-MAD, 10 runs (306 atoms): 1,041 to 4,025 s each on 16 vCPUs (AMD EPYC, Intel Xeon).", "r²SCAN relaxation of the stack in the DFT code, 10 runs (396 atoms): 287 to 646 s each on 16 vCPUs (AMD EPYC, Intel Xeon)."]}